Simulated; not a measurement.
{"formula": "Al2O3", "crystal": "Al2O3", "space_group": "R-3c", "property": "how much a point defect lowers the lattice thermal conductivity", "of": {"defect": "Cr on Al's site", "site": "12c (0, 0, 0.1482)", "charge": -1, "unpaired_electrons": 4, "guest's_distance_from_that_site_in_r²SCAN_Å": 0.09, "masses_amu": {"Cr": 52.0, "Al": 27.0}, "1e20_per_cm3_as_percent_of_the_atoms": 0.085}, "series": ["Defects on Al's site in Al2O3, at a charge of −1, as scatterers of heat", "Cr on Al's site in Al2O3, at each charge, as a scatterer of heat", "Cr on Al's site in different crystals, at a charge of −1, as a scatterer of heat"], "method": {"programs": "VASP 6.6.1 for the forces, phono3py 4.13 for three-phonon scattering and the Boltzmann equation, FourPhonon 1.3 for four-phonon scattering, and our own scripts for the sum over the three lowest branches, isotope scattering (by Tamura's formula), relaxations, force constants and T-matrix", "steps": ["The defect's spin and starting structure were taken from a separate search of ours in VASP, among several structures. By that search's energies in r²SCAN, set against HSE06's band edges, this is its stable charge for Fermi levels from 6.38 to 7.85 eV above the valence-band top, in a gap of 8.11 eV.", "It was relaxed in r²SCAN in supercells of 80 and 160 sites, and from r²SCAN's structure in HSE06 and in PBEsol in 80, each at that method's own lattice constants, in a uniform background charge, with its spin held. Its distances and stretching constants are given for the large supercell in r²SCAN, and for the small one in the other two. ", "In each of those, force constants were calculated for the guest and its first neighbours, and for any far-moved or spin-bearing atoms and their neighbours, by moves of ±0.02 Å, with symmetry used for equivalent atoms. In r²SCAN's small supercell that was done for the nearest 11 atoms, out to about the second neighbours, and every method takes the outer ones' part from there. HSE06 and PBEsol take the change from the small supercell to the large one from r²SCAN. Further out, to about 8 Å, the change in the force constants comes from the defect's strain and the pure crystal's third-order constants.", "Each phonon's rate of scattering is the T-matrix's, which holds to all orders for one defect in an endless crystal (after Mingo and others, 2010). It's averaged over the defect's orientations, multiplied by the concentration, and added to the phonon's other rates. A rate that is given for a frequency is a weighted mean over the phonons within about 12% of it, each scaled to it as the fourth power (or within about 20% and as the square, for the pure crystal's). So near a sharp resonance it can be far from the rate at that very frequency. Mass and bonds interfere, so their separate parts don't add up to the whole. A resonance here is a frequency at which one scattering channel's phase shift rises through an odd multiple of π/2, where that channel scatters as strongly as it can. It may be sharp or very broad, and is counted only if the shift goes on by at least 0.1π before it falls back. The shifts are found with the crystal's spectrum smoothed over about 0.2% of its highest frequency, so a resonance that needs a sharper feature of that spectrum, such as a flat band's edge, isn't counted. In 200 tests on coarser grids of frequencies and wavevectors, 96% gave the same result within 3%. In the others the lowest resonance moved by up to 60%, or was found on only one grid.", "The pure crystal was relaxed in each method, at 0 K and with no thermal expansion. HSE06's was relaxed in r²SCAN with the hybrid's change in the forces and stress added, as found in a supercell of 80 atoms.", "Its harmonic force constants come from moving each atom by ±0.02 Å, in r²SCAN in a supercell of 160 atoms. HSE06's and PBEsol's are those, plus the method's own difference from r²SCAN in 80 atoms. Each supercell has one k-point, away from Γ, and a cutoff of 420 eV. The dipoles' long-range part has VASP's Born charges in PBEsol, and the electronic permittivity in r²SCAN from our DFT code. It's multiplied by 1.01 in HSE06 and 0.92 in PBEsol, as fitted to their distant force constants.", "Its third- and fourth-order constants were fitted to the forces in small, randomly shaken supercells, in r²SCAN and in PBEsol. HSE06 has no fit of its own. It takes r²SCAN's, with the third order multiplied by 0.99, the ratio of the two methods' cubic forces in one shaken supercell.", "The conductivity is the lattice's alone, with three-phonon, four-phonon and natural isotope scattering, and is a mean over directions unless one is named. Relaxation times were summed over a mesh of 2,535 wavevectors, except in the three lowest branches, which our own script summed over 6,000 distinct ones that crowd towards Γ. There the three- and four-phonon rates are interpolated, with the three-phonon ones near Γ calculated on meshes two and four times as fine. For longer waves than were calculated, both are taken to fall as the square of the frequency. What the full solution of the Boltzmann equation adds to the relaxation times' result was taken from a mesh of 441 wavevectors, and the tunnelling between branches was added."], "known_error": "This method missed our pass mark against measurements at 300 K. For 11 impurities that give few free carriers, r²SCAN's added thermal resistivity is typically off by a factor of 1.6, either way, where the mark was 1.5. The worst three are off by 2.5 to 3, and the conductivity itself typically by 22%. Of 21 pairs of their samples that differ clearly, 15 are in the right order. A twelfth impurity gave no result. No oxide is in that check. It's much worse for dopants that give free carriers. For five in Si, 3C-SiC and GaN, the measured added resistivity is typically four times r²SCAN's, and can be far more, probably because the carriers' own scattering is left out. So these values aren't those of a crystal with that many free carriers. The change in the force constants is cut off beyond the nearest atoms, in every method alike. Against r²SCAN's own forces for a frozen sound wave, on ten dopants, that put the bonds' part of the scattering off by about 10% in the middle of the acoustic band, and by a typical factor of 1.5 (2.7 at worst) at the lowest frequencies tested, either way. Against published calculations of 12 defects, r²SCAN's added resistivity is within 40% for nine. For three shallow dopants it's about two to four times smaller than theirs, which we haven't explained."}, "results": {"r²SCAN": {"mean_conductivity_at_300_K_without_free_carriers_W_per_m_K": {"pure": 38.8, "1e17 per cm³": 38.8, "1e18 per cm³": 38.7, "1e19 per cm³": 37.1, "1e20 per cm³": 28.4, "1e21 per cm³": 13.2}, "defects_per_cm3_that_lower_it_by": {"a tenth": 2.6e+19, "half": 3.7e+20}, "with_1e20_defects_per_cm3": {"fall_at_300_K_percent": 27, "added_thermal_resistivity_at_300_K_m_K_per_kW": 9.5, "conductivity_at_300_K_with_part_of_the_scattering_W_per_m_K": {"the change of mass alone": 36.4, "the change of the bonds alone": 30.3}, "other_conductivities_W_per_m_K": {"across c, at 300 K": {"pure": 38.9, "with_defects": 28.7}, "along c, at 300 K": {"pure": 38.7, "with_defects": 27.8}, "at 200 K": {"pure": 76.0, "with_defects": 44.5}, "at 400 K": {"pure": 26.5, "with_defects": 21.4}, "at 600 K": {"pure": 16.7, "with_defects": 14.7}, "with boundaries that limit free paths to 20 nm, at 300 K": {"pure": 13.3, "with_defects": 11.1}, "with boundaries that limit free paths to 100 nm, at 300 K": {"pure": 22.5, "with_defects": 16.7}, "with boundaries that limit free paths to 1000 nm, at 300 K": {"pure": 32.2, "with_defects": 22.8}}, "below_which_half_of_the_heat_is_carried_by_relaxation_times_at_300_K": {"frequency_THz": {"pure": 5.1}, "free_path_nm": {"pure": 53}}, "mean_scattering_rates_of_phonons_at_300_K_per_ns": {"2 THz": {"by_the_defects": 4.7, "by_their_mass_alone": 0.066, "by_their_bonds_alone": 4.6, "in_the_pure_crystal": 33}, "3 THz": {"by_the_defects": 47, "by_their_mass_alone": 0.4, "by_their_bonds_alone": 46, "in_the_pure_crystal": 75}, "4 THz": {"by_the_defects": 200, "by_their_mass_alone": 1.7, "by_their_bonds_alone": 190, "in_the_pure_crystal": 130}, "6 THz": {"by_the_defects": 180, "by_their_mass_alone": 25, "by_their_bonds_alone": 83, "in_the_pure_crystal": 260}, "8 THz": {"by_the_defects": 130, "by_their_mass_alone": 63, "by_their_bonds_alone": 92, "in_the_pure_crystal": 360}, "12 THz": {"by_the_defects": 120, "by_their_mass_alone": 31, "by_their_bonds_alone": 110, "in_the_pure_crystal": 350}}}, "lowest_resonance": {"frequency_THz": 4.2}, "the_guest's_neighbours": [{"to": "1 O", "distance_Å": 1.96, "stretching_constant_eV_per_Å2": 10.2}, {"to": "2 O", "distance_Å": 2.02, "stretching_constant_eV_per_Å2": 6.9}, {"to": "1 O", "distance_Å": 2.06, "stretching_constant_eV_per_Å2": 4.6}, {"to": "1 O", "distance_Å": 2.17, "stretching_constant_eV_per_Å2": 3.9}, {"to": "1 O", "distance_Å": 2.19, "stretching_constant_eV_per_Å2": 3.9}], "Al's_neighbours_in_the_pure_crystal": [{"to": "3 O", "distance_Å": 1.85, "stretching_constant_eV_per_Å2": 6.7}, {"to": "3 O", "distance_Å": 1.97, "stretching_constant_eV_per_Å2": 1.5}], "principal_stiffnesses_against_moving_that_atom_alone_eV_per_Å2": {"Cr": [15.1, 19.6, 22.2], "Al in the pure crystal": [20.3, 23.0, 23.0]}}, "HSE06": {"mean_conductivity_at_300_K_without_free_carriers_W_per_m_K": {"pure": 36.7, "1e17 per cm³": 36.7, "1e18 per cm³": 36.5, "1e19 per cm³": 35.5, "1e20 per cm³": 28.6, "1e21 per cm³": 14.7}, "defects_per_cm3_that_lower_it_by": {"a tenth": 3.5e+19, "half": 5.4e+20}, "with_1e20_defects_per_cm3": {"fall_at_300_K_percent": 22, "added_thermal_resistivity_at_300_K_m_K_per_kW": 7.7, "conductivity_at_300_K_with_part_of_the_scattering_W_per_m_K": {"the change of mass alone": 34.5, "the change of the bonds alone": 30.3}, "other_conductivities_W_per_m_K": {"across c, at 300 K": {"pure": 36.7, "with_defects": 28.8}, "along c, at 300 K": {"pure": 36.6, "with_defects": 28.2}, "at 200 K": {"pure": 71.3, "with_defects": 46.7}, "at 400 K": {"pure": 25.2, "with_defects": 21.2}, "at 600 K": {"pure": 15.9, "with_defects": 14.4}, "with boundaries that limit free paths to 20 nm, at 300 K": {"pure": 12.9, "with_defects": 10.9}, "with boundaries that limit free paths to 100 nm, at 300 K": {"pure": 21.5, "with_defects": 16.7}, "with boundaries that limit free paths to 1000 nm, at 300 K": {"pure": 30.5, "with_defects": 23.1}}, "below_which_half_of_the_heat_is_carried_by_relaxation_times_at_300_K": {"frequency_THz": {"pure": 5.1}, "free_path_nm": {"pure": 51}}, "mean_scattering_rates_of_phonons_at_300_K_per_ns": {"2 THz": {"by_the_defects": 1.9, "by_their_mass_alone": 0.069, "by_their_bonds_alone": 1.7, "in_the_pure_crystal": 35}, "3 THz": {"by_the_defects": 15, "by_their_mass_alone": 0.42, "by_their_bonds_alone": 13, "in_the_pure_crystal": 80}, "4 THz": {"by_the_defects": 100, "by_their_mass_alone": 1.8, "by_their_bonds_alone": 80, "in_the_pure_crystal": 140}, "6 THz": {"by_the_defects": 160, "by_their_mass_alone": 28, "by_their_bonds_alone": 87, "in_the_pure_crystal": 280}, "8 THz": {"by_the_defects": 130, "by_their_mass_alone": 62, "by_their_bonds_alone": 92, "in_the_pure_crystal": 380}, "12 THz": {"by_the_defects": 120, "by_their_mass_alone": 30, "by_their_bonds_alone": 110, "in_the_pure_crystal": 380}}}, "lowest_resonance": {"frequency_THz": 4.7}, "the_guest's_neighbours": [{"to": "2 O", "distance_Å": 1.97, "stretching_constant_eV_per_Å2": 9.3}, {"to": "1 O", "distance_Å": 2.06, "stretching_constant_eV_per_Å2": 6.7}, {"to": "2 O", "distance_Å": 2.09, "stretching_constant_eV_per_Å2": 4.4}, {"to": "1 O", "distance_Å": 2.22, "stretching_constant_eV_per_Å2": 3.2}], "Al's_neighbours_in_the_pure_crystal": [{"to": "3 O", "distance_Å": 1.85, "stretching_constant_eV_per_Å2": 6.4}, {"to": "3 O", "distance_Å": 1.97, "stretching_constant_eV_per_Å2": 1.4}], "principal_stiffnesses_against_moving_that_atom_alone_eV_per_Å2": {"Cr": [15.4, 21.0, 21.8], "Al in the pure crystal": [19.9, 22.7, 22.7]}}, "PBEsol": {"mean_conductivity_at_300_K_without_free_carriers_W_per_m_K": {"pure": 35.9, "1e17 per cm³": 35.9, "1e18 per cm³": 35.8, "1e19 per cm³": 34.8, "1e20 per cm³": 28.6, "1e21 per cm³": 15.6}, "defects_per_cm3_that_lower_it_by": {"a tenth": 3.9e+19, "half": 6.5e+20}, "with_1e20_defects_per_cm3": {"fall_at_300_K_percent": 20, "added_thermal_resistivity_at_300_K_m_K_per_kW": 7.1, "conductivity_at_300_K_with_part_of_the_scattering_W_per_m_K": {"the change of mass alone": 33.8, "the change of the bonds alone": 30.5}, "other_conductivities_W_per_m_K": {"across c, at 300 K": {"pure": 36.1, "with_defects": 29.1}, "along c, at 300 K": {"pure": 35.5, "with_defects": 27.8}, "at 200 K": {"pure": 69.5, "with_defects": 47.6}, "at 400 K": {"pure": 24.7, "with_defects": 21.1}, "at 600 K": {"pure": 15.6, "with_defects": 14.2}, "with boundaries that limit free paths to 20 nm, at 300 K": {"pure": 12.7, "with_defects": 10.8}, "with boundaries that limit free paths to 100 nm, at 300 K": {"pure": 21.2, "with_defects": 16.7}, "with boundaries that limit free paths to 1000 nm, at 300 K": {"pure": 29.9, "with_defects": 23.2}}, "below_which_half_of_the_heat_is_carried_by_relaxation_times_at_300_K": {"frequency_THz": {"pure": 5.0}, "free_path_nm": {"pure": 49}}, "mean_scattering_rates_of_phonons_at_300_K_per_ns": {"2 THz": {"by_the_defects": 1.0, "by_their_mass_alone": 0.076, "by_their_bonds_alone": 0.91, "in_the_pure_crystal": 36}, "3 THz": {"by_the_defects": 7.7, "by_their_mass_alone": 0.47, "by_their_bonds_alone": 6.0, "in_the_pure_crystal": 81}, "4 THz": {"by_the_defects": 50, "by_their_mass_alone": 2.0, "by_their_bonds_alone": 31, "in_the_pure_crystal": 140}, "6 THz": {"by_the_defects": 160, "by_their_mass_alone": 33, "by_their_bonds_alone": 94, "in_the_pure_crystal": 280}, "8 THz": {"by_the_defects": 120, "by_their_mass_alone": 59, "by_their_bonds_alone": 89, "in_the_pure_crystal": 360}, "12 THz": {"by_the_defects": 120, "by_their_mass_alone": 28, "by_their_bonds_alone": 110, "in_the_pure_crystal": 380}}}, "lowest_resonance": {"frequency_THz": 5.1}, "the_guest's_neighbours": [{"to": "2 O", "distance_Å": 1.96, "stretching_constant_eV_per_Å2": 9.1}, {"to": "1 O", "distance_Å": 2.06, "stretching_constant_eV_per_Å2": 5.7}, {"to": "1 O", "distance_Å": 2.08, "stretching_constant_eV_per_Å2": 4.2}, {"to": "1 O", "distance_Å": 2.09, "stretching_constant_eV_per_Å2": 3.8}, {"to": "1 O", "distance_Å": 2.24, "stretching_constant_eV_per_Å2": 2.8}], "Al's_neighbours_in_the_pure_crystal": [{"to": "3 O", "distance_Å": 1.86, "stretching_constant_eV_per_Å2": 6.4}, {"to": "3 O", "distance_Å": 1.97, "stretching_constant_eV_per_Å2": 1.6}], "principal_stiffnesses_against_moving_that_atom_alone_eV_per_Å2": {"Cr": [13.8, 18.9, 20.4], "Al in the pure crystal": [19.0, 21.7, 21.7]}}}, "agreement": "At 300 K, 1e20 of these defects per cm³ lower the mean conductivity by 27% in r²SCAN, 22% in HSE06 and 20% in PBEsol. So the methods roughly agree on the added resistivity, whose largest value is 1.34 times the smallest. Beside that of the Al that it replaces, the guest's mean stiffness is 14% lower in r²SCAN, 11% lower in HSE06 and 15% lower in PBEsol. In every method the change of the bonds alone scatters more than that of mass. The lowest resonance is at 4.2 THz in r²SCAN, 4.7 THz in HSE06 and 5.1 THz in PBEsol.", "structure": {"host": {"cell_in_Å": {"r²SCAN": {"a": 4.754, "c": 12.98}, "HSE06": {"a": 4.751, "c": 12.973}, "PBEsol": {"a": 4.773, "c": 13.008}}, "sites_in_r²SCAN": [["Al", "12c", 0.0, 0.0, 0.1482], ["O", "18e", 0.3063, 0.0, 0.25]], "starting_structure": "a measured one from the Crystallography Open Database"}, "the_guest's_place_in_r²SCAN_as_fractions_of_the_cell": [0.004, 0.001, 0.141], "nearby_atoms_in_r²SCAN_in_Å_from_the_guest_with_x_along_a_and_y_in_the_plane_of_a_and_b": [["Cr", 0.0, 0.0, 0.0], ["O", -1.78, 0.12, -0.8], ["O", 1.02, 1.55, -0.8], ["O", 0.79, -1.68, -0.8], ["O", 1.48, 0.01, 1.43], ["O", -0.82, 1.31, 1.53], ["O", -0.77, -1.36, 1.53], ["Al", -0.04, -0.01, 2.69], ["Al", 2.35, 1.38, 0.56], ["Al", -0.02, -2.73, 0.58], ["Al", -2.38, 1.36, 0.58]]}, "notes": {"on all the methods": ["These values are for this defect alone, spread at random, with no clusters or precipitates. The higher concentrations may be far more than the crystal can dissolve.", "A charged defect comes with free carriers or with other defects that balance its charge, and their own scattering is left out, as is any heat that carriers conduct. For a shallow dopant, the free carriers can scatter more than the dopant does.", "The charge's pull on the ions is included only within the supercell. In 16 tests in r²SCAN, carrying it on to 11 Å by Coulomb's law typically raised the added resistivity by about 10% (from −4 to +21%), so it's probably a little low here, unless other charges screen that pull. The rates at the lowest frequencies typically rose by half, and at most nearly threefold, while some others fell. In 56 more tests it moved the lowest resonance by over 10% in about a tenth, and at most by a factor of two.", "Scattering by the defect's spin, or by its hopping between equivalent distortions, is left out.", "Spin–orbit coupling is left out.", "In r²SCAN, the added resistivity at 1e20 per cm³ changes by 0.25% without the finest mesh of wavevectors, by relaxation times, and by 1.4% if the second neighbours' own force constants come from the strain alone.", "One of the pure crystal's shear moduli can be found from its long waves in two ways, which elasticity requires to agree. As speeds of sound, they differ by 7% in r²SCAN, probably from errors in the supercell's most distant force constants. ", "The pure crystal's own force constants and scattering rates were calculated once beforehand, in 304 core-hours, which the runs below leave out.", "VASP prints its BRMIX warning once in a charged cell's first, rough run, since that starts from neutral atoms' density. That one is harmless."], "on PBEsol": ["Its highest filled level lies only 0.29 eV below the lowest empty one of that spin. The force constants are sensitive to that gap, and phonons may also scatter by exciting the electrons, which is left out."]}, "run_times": ["r²SCAN relaxation in VASP (80 atoms): 1,377 s on 16 vCPUs (AMD EPYC).", "r²SCAN force constants in VASP, 3 runs (80 atoms): 1,605 to 2,536 s each on 16 vCPUs (AMD EPYC, Intel Xeon).", "the change in the force constants, and the supercell's stability, 4 runs: 1 to 3 s each on 4 vCPUs (AMD EPYC, Intel Xeon).", "r²SCAN relaxation in VASP (160 atoms): 712 s on 32 vCPUs (AMD EPYC).", "r²SCAN force constants in VASP, 7 runs (160 atoms): 1,296 to 2,161 s each on 32 vCPUs (AMD EPYC, Intel Xeon).", "the T-matrix, and the Boltzmann equation in phono3py, 3 runs: 138 to 206 s each on 16 vCPUs (AMD EPYC, Intel Xeon).", "the scattering's phase shifts, for any resonances, 3 runs: 67 to 88 s each on 16 vCPUs (AMD EPYC).", "HSE06 relaxation in VASP, 4 runs (80 atoms): 3,021 to 12,470 s each on 16 vCPUs (AMD EPYC, Intel Xeon).", "HSE06 single point, with the orbitals' phases, in VASP (80 atoms): 5,261 s on 16 vCPUs (AMD EPYC).", "HSE06 force constants in VASP, 7 runs (80 atoms): 14,188 to 19,845 s each on 16 vCPUs (AMD EPYC, Intel Xeon).", "PBEsol relaxation in VASP (80 atoms): 744 s on 16 vCPUs (Intel Xeon).", "PBEsol force constants in VASP (80 atoms): 1,664 s on 16 vCPUs (Intel Xeon)."]}